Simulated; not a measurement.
{"formula": "InAlN2", "space_group": "Pmc2_1", "property": "Seebeck coefficient against doping and temperature", "of": {"carriers": "holes"}, "method": {"name": "Boltzmann equation at a constant relaxation time, on r²SCAN's bands with spin–orbit coupling", "program": "The DFT code and BoltzTraP2 26.3.1"}, "notes": ["BoltzTraP2 interpolated the bands from 211 k-points that symmetry leaves distinct, and misses further points near the edges by about 1 meV.", "Each mass is that of one parabolic band with as many holes and the same conductivity or Seebeck coefficient.", "The values without an axis are for grains of all orientations side by side.", "While one sign of carrier conducts, the coefficient depends on how the relaxation time changes with energy, and not on its length. The second set of values has scattering in proportion to the density of states, which in doped crystals missed measurements by more, nearly always falling short, and sometimes had the wrong sign.", "Doping only moves the Fermi level in the static crystal's bands, which is crude at 10²¹ per cm³. Phonon drag and polarons are left out, and whether the crystal can be so doped or so heated isn't calculated.", "The remaining notes are on the crystal's structure and ground state.", "The gap in r²SCAN is typically 20 to 30% too narrow, by our tests."], "caution": "Some of these results are doubtful; see the notes after them.", "values": {"net_doping_per_cm3": [1e+18, 1e+19, 1e+20, 1e+21], "seebeck_coefficient_microvolt_per_K": {"300 K": [564, 367, 181, 56], "600 K": [665, 467, 274, 120], "900 K": [739, 542, 347, 179]}, "seebeck_coefficient_with_scattering_by_density_of_states_microvolt_per_K": {"300 K": [507, 311, 130, 18], "600 K": [600, 402, 209, 50], "900 K": [657, 459, 264, 90]}, "seebeck_coefficient_by_axis_microvolt_per_K": {"a": {"300 K": [557, 360, 173, 49], "600 K": [653, 455, 262, 108], "900 K": [723, 525, 330, 162]}, "b": {"300 K": [599, 401, 209, 71], "600 K": [705, 507, 313, 161], "900 K": [793, 595, 400, 228]}, "c": {"300 K": [595, 398, 210, 72], "600 K": [699, 501, 306, 139], "900 K": [771, 573, 377, 200]}}, "conductivity_over_relaxation_time_1e18_per_ohm_m_s": {"300 K": [0.026, 0.26, 2.4, 16], "600 K": [0.02, 0.2, 1.9, 15], "900 K": [0.016, 0.16, 1.6, 14]}, "conductivity_over_relaxation_time_by_axis_1e18_per_ohm_m_s": {"a": {"300 K": [0.064, 0.63, 5.7, 34], "600 K": [0.045, 0.45, 4.3, 31], "900 K": [0.035, 0.35, 3.4, 27]}, "b": {"300 K": [0.0056, 0.057, 0.58, 5.4], "600 K": [0.0057, 0.057, 0.57, 5.7], "900 K": [0.0059, 0.059, 0.59, 6.0]}, "c": {"300 K": [0.0087, 0.087, 0.88, 9.0], "600 K": [0.0088, 0.088, 0.88, 8.5], "900 K": [0.0084, 0.084, 0.83, 8.0]}}, "fermi_level_below_the_valence_band_top_eV": {"300 K": [-0.11, -0.05, 0.02, 0.16], "600 K": [-0.28, -0.16, -0.03, 0.14], "900 K": [-0.48, -0.3, -0.12, 0.1]}, "conductivity_mass_in_electron_masses": {"300 K": [1.1, 1.1, 1.2, 1.7], "600 K": [1.4, 1.4, 1.5, 1.9], "900 K": [1.7, 1.7, 1.8, 2.0]}, "seebeck_mass_in_electron_masses": {"300 K": [1.7, 1.7, 1.7, 1.9], "600 K": [1.9, 1.9, 1.9, 2.3], "900 K": [2.2, 2.2, 2.3, 2.7]}, "highest_power_factor_over_relaxation_time_1e10_W_per_m_K2_s": {"300 K": 8.0, "600 K": 22, "900 K": 44}, "doping_at_that_power_factor_per_cm3": {"300 K": 1e+20, "600 K": 1e+21, "900 K": 1e+21}, "seebeck_coefficient_at_that_power_factor_microvolt_per_K": {"300 K": 154, "600 K": 120, "900 K": 179}, "gap_of_these_bands_eV": 1.78}, "structure": {"cell": {"a": 3.294, "b": 5.771, "c": 5.372}, "sites": [["In", "2a", 0, 0.176, 0], ["Al", "2b", 0.5, 0.3394, 0.4984], ["N", "2a", 0, 0.1893, 0.5937], ["N", "2b", 0.5, 0.3659, 0.1484]], "relaxed_in": "r²SCAN", "starting_structure": "an ordered model of a disordered alloy, made by putting other elements into a structure from the Materials Project or the Crystallography Open Database and relaxing it with the learned potential PET-OMat"}, "ground_state": {"method": "r²SCAN", "program": "dft", "energy_above_hull_meV_per_atom": 39, "magnetic_order": "none"}, "notes_on_the_results": {"notes": ["The bands have a gap of 1.78 eV, against a gap of 1.78 eV without spin–orbit coupling.", "Within 0.3 eV of their top, the valence bands have maxima at Γ (one valley), at Γ (one valley, 0.22 eV lower), at Γ (one valley, 0.27 eV lower) and at the zone-boundary point k = (0, 0, 0.5) (one valley, with one spin, 0.27 eV lower). Here k is in the reciprocal axes of the conventional cell. Valleys with a barrier of under 15 meV between them count as one. Where the coupling parts the spins, a valley that is named for a point may lie beside it.", "The highest power factor is sought among the dopings of 10¹⁷ to 10²¹ per cm³ that give the coefficient the carriers' own sign, and leave the Fermi level within 0.5 eV of the gap. At 600 and 900 K it is still rising at one of those limits.", "The remaining notes are on the crystal's structure and ground state.", "Another structure of this formula, one from the Materials Project in space group Pna2_1, lies 26 meV per atom below the crystal."], "on_the_method": {"known_error": "In our only tests with gaps over 1 eV in r²SCAN, on three oxides and TiCoSb, whose gaps reach 2.2 eV, it fell short of all 14 measured coefficients, typically by a third."}}, "run_times": {"this_property": ["r²SCAN+SOC single point with band energies, 3 runs (8 atoms, 90 k-points): from 5 s (bands at 59 k-points) to 10 s (bands at 95 k-points) on 16 vCPUs (AMD EPYC), summing to 24 s.", "BoltzTraP2, band interpolation and Boltzmann transport (8 atoms, 12 bands, 211 irreducible k-points): 7 s on 4 vCPUs (Intel Xeon).", "BoltzTraP2, band interpolation and search for valleys (8 atoms, 12 bands, 211 irreducible k-points): 4 s on 4 vCPUs (Intel Xeon).", "Together these used 7.1 vCPU-minutes."]}}